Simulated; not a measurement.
{"formula": "K3NbSe4", "space_group": "Pnma", "property": "electronic permittivity and Born charges", "method": {"name": "HSE06 perturbation theory, with the ions held, on the structure from r²SCAN+rVV10", "program": "dft", "known_error": "In our tests of HSE06 on 19 crystals without moments, the electronic permittivity was typically 2% from the measured one, and at worst 35% too low."}, "notes": ["The indices and the reflectance, at normal incidence, hold well below the gap and above the vibrations, and the polarisability is by Clausius and Mossotti's relation. A single permittivity is a mean over directions, and the single index and the reflectance follow from the mean electronic permittivity. The principal indices are listed lowest first, and the birefringence is their spread.", "Tensors have x along a and y in the plane of a and b, and a Born tensor is that of the atom at its site's listed position, with a row for each direction of the field. An element's sites are numbered in the structure's order.", "The structure's stability wasn't tested in HSE06.", "The remaining notes are on the crystal's structure and ground state.", "The gap in r²SCAN+rVV10 is typically 20 to 30% too narrow, by our tests."], "caution": "Some of these results are doubtful; see the notes after them.", "values": {"electronic_permittivity": 4.12, "refractive_index": 2.03, "principal_refractive_indices": [2.006, 2.02, 2.063], "birefringence": 0.056, "reflectance_below_the_gap": 0.116, "electronic_polarisability_Å3_per_formula_unit": 31.0, "electronic_permittivity_tensor": [[4.08, 0, 0], [0, 4.25, 0], [0, 0, 4.03]], "born_charges_e": [{"site": "K1", "mean": 1.39, "tensor": [[1.5, 0, 0.03], [0, 1.15, 0], [-0.11, 0, 1.53]]}, {"site": "K2", "mean": 1.14, "tensor": [[1.11, -0.27, -0.06], [-0.04, 1.25, -0.07], [-0.17, -0.1, 1.05]]}, {"site": "Nb", "mean": 2.5, "tensor": [[2.35, 0, 0.08], [0, 2.74, 0], [-0.22, 0, 2.41]]}, {"site": "Se1", "mean": -1.54, "tensor": [[-0.82, 0, 0.16], [0, -0.76, 0], [0.19, 0, -3.03]]}, {"site": "Se2", "mean": -1.5, "tensor": [[-2.59, 0, 0.8], [0, -0.78, 0], [0.52, 0, -1.11]]}, {"site": "Se3", "mean": -1.56, "tensor": [[-1.32, -0.73, -0.31], [-1.08, -2.42, -0.57], [-0.34, -0.71, -0.95]]}]}, "structure": {"cell": {"a": 9.597, "b": 11.005, "c": 9.659}, "sites": [["K", "4c", 0.1298, 0.25, 0.0886], ["K", "8d", 0.0562, 0.5457, 0.2923], ["Nb", "4c", 0.2122, 0.25, 0.5156], ["Se", "4c", 0.19, 0.25, 0.7624], ["Se", "4c", 0.4824, 0.25, 0.0848], ["Se", "8d", 0.1657, 0.5698, 0.9479]], "relaxed_in": "r²SCAN+rVV10", "starting_structure": "a calculated one from the Materials Project"}, "ground_state": {"method": "r²SCAN+rVV10", "program": "dft", "energy_above_hull_meV_per_atom": 0, "magnetic_order": "none"}, "notes_on_the_results": {"notes": ["Those differ slightly, which adds to the error of any difference between the runs, and can by itself fail a check.", "The field's k-mesh was a little too coarse. So HSE06's response is corrected by two thirds of the change that r²SCAN shows from that mesh to a converged one, since HSE06's electronic permittivity changed by about that share in our tests. Uncorrected, the mean electronic permittivity is 4.05."]}, "run_times": {"this_property": ["HSE06 single point (32 atoms, 4 k-points): 34 s on 16 vCPUs (Intel Xeon).", "HSE06 DFPT permittivity and Born charges with their ground state (32 atoms, 4 k-points): 47 min on 32 vCPUs (Intel Xeon).", "r²SCAN DFPT permittivity and Born charges with their ground state (32 atoms, 4 k-points): 6.2 min on 16 vCPUs (Intel Xeon).", "r²SCAN DFPT permittivity and Born charges with their ground state (32 atoms, 3×3×3 k-mesh, further k-points of its own for the field's response): 2.6 min on 16 vCPUs (Intel Xeon).", "Together these used 27 vCPU-hours."]}}